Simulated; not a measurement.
{"formula": "C13H13NO4", "space_group": "P-1", "property": "refractive index and optical absorption", "method": {"name": "r²SCAN+rVV10 by independent particles, moved to HSE06's gap, without excitons, local fields, phonons or spin–orbit coupling", "program": "dft", "known_error": "In our tests on three crystals of molecules or rare-gas atoms the refractive index was 6 to 9% too high, partly because their relaxed cells are denser than the measured ones."}, "notes": ["Local fields, which are strong in a molecule or a molecular ion, would lower the index most along its bonds, and can halve the birefringence, though they hardly changed a carbonate's.", "The onsets rest on HSE06's gap, which is too narrow in such crystals, and leave out excitons, which lower a real edge and so take back much of that error, or reverse it. In our two tests, that gap lay 0.3 and 0.4 eV above the measured edge of absorption.", "Coordinates of k are in the reciprocal axes of the conventional cell.", "The remaining notes are on the crystal's structure and ground state.", "In a crystal of molecules, the gap in r²SCAN+rVV10 was typically 35 to 45% narrower than by G₀W₀ in our tests."], "caution": "Some of these results are doubtful; see the notes after them.", "values": {"refractive_index_at_long_wavelengths": 1.78, "electronic_permittivity": 3.18, "refractive_index_at_589_nm": 1.84, "refractive_index_at_589_nm_by_polarisation": {"at 26° from b": 1.53, "at 9° from c": 1.96, "at 30° from a": 1.99}, "birefringence_at_long_wavelengths": 0.409, "birefringence_at_589_nm": 0.464, "abbe_number": 18, "onset_of_direct_absorption_at_1_per_μm_eV": 3.28, "onset_above_band_gap_eV": 0.02, "onset_of_direct_absorption_at_10_per_μm_eV": 3.96, "direct_absorption_at_589_nm_per_μm": 0, "efficiency_of_an_ideal_solar_cell_0.5_μm_thick_by_direct_absorption_percent": 1.4}, "structure": {"cell": {"a": 6.839, "b": 7.067, "c": 11.562, "alpha": 85.63, "beta": 78.61, "gamma": 83.3}, "sites": [["C", "2i", 0.0423, 0.3376, 0.1759], ["C", "2i", 0.0787, 0.84, 0.3522], ["C", "2i", 0.0755, 0.3243, 0.2905], ["C", "2i", 0.2095, 0.7601, 0.1567], ["C", "2i", 0.1915, 0.2667, 0.0839], ["C", "2i", 0.251, 0.7567, 0.3883], ["C", "2i", 0.2578, 0.2385, 0.3163], ["C", "2i", 0.3834, 0.674, 0.1886], ["C", "2i", 0.3744, 0.1857, 0.1085], ["C", "2i", 0.4081, 0.6722, 0.306], ["C", "2i", 0.3973, 0.9275, 0.7497], ["C", "2i", 0.4098, 0.1685, 0.2242], ["C", "2i", 0.4021, 0.4174, 0.6598], ["H", "2i", 0.039, 0.6215, 0.6375], ["H", "2i", 0.0506, 0.0936, 0.5896], ["H", "2i", 0.0989, 0.5982, 0.8452], ["H", "2i", 0.0699, 0.0891, 0.7875], ["H", "2i", 0.1799, 0.7673, 0.0678], ["H", "2i", 0.2259, 0.1755, 0.9267], ["H", "2i", 0.2648, 0.7626, 0.4797], ["H", "2i", 0.2737, 0.371, 0.7231], ["H", "2i", 0.3894, 0.3817, 0.5718], ["H", "2i", 0.4195, 0.1506, 0.4262], ["H", "2i", 0.3935, 0.5728, 0.6623], ["H", "2i", 0.5011, 0.6084, 0.1224], ["H", "2i", 0.4924, 0.1311, 0.0385], ["O", "2i", 0.1504, 0.2812, 0.9728], ["O", "2i", 0.2819, 0.2215, 0.4295], ["O", "2i", 0.2662, 0.9948, 0.8348], ["O", "2i", 0.3707, 0.9389, 0.6441], ["N", "2i", 0.0626, 0.8407, 0.2386]], "relaxed_in": "r²SCAN+rVV10", "starting_structure": "a measured one from the Crystallography Open Database"}, "ground_state": {"method": "r²SCAN+rVV10", "program": "dft", "energy_above_hull_meV_per_atom": 172, "magnetic_order": "none"}, "notes_on_the_results": {"notes": ["Every transition is moved up by 0.83 eV, which makes the least direct gap 3.27 eV, as in HSE06. That is also its band gap, to within 0.02 eV.", "The transition across r²SCAN+rVV10's least direct gap, at the zone-boundary point k = (0, 0.5, 0), is forbidden or nearly so: its Kane energy 2|p|²/m is under 0.01 eV. The first transition at that point whose mean Kane energy is 1 eV or more lies 2.16 eV higher.", "Some polarisation reaches 1 per μm at 3.27 eV, but from 3.55 to 3.91 eV none does, and only at 4.27 eV do they all. The first polarisation lies at 36° from a and the last at 23° from c, 81° apart. In between, the strongest absorption falls back to 0.00 per μm, at 3.68 eV.", "Up to 10 eV, the mean ε₂, smoothed by 0.1 eV, has 5 peaks, of which the lowest in energy and the most prominent are 0.48 at 3.4 eV, 2.1 at 4.1 eV, 5.7 at 5.5 eV and 4.3 at 6.8 eV.", "A weaker band lies below the main absorption, and the onset at 1 per μm may be either's.", "The remaining notes are on the crystal's structure and ground state.", "Its volume ends 8% smaller than in the measured structure from which it began. The calculation leaves out thermal and zero-point expansion."]}, "run_times": {"this_property": ["HSE06 single point with band energies (62 atoms, 24 k-points, bands at 5 k-points): 57 s on 32 vCPUs (Intel Xeon).", "r²SCAN+rVV10 single point with independent-particle optics (62 atoms, 32 k-points, 16-point k-mesh for the optics, 233 bands, k·p interpolation between the k-points): 60 s on 16 vCPUs (Intel Xeon).", "r²SCAN+rVV10 single point with independent-particle optics (62 atoms, 32 k-points, 1 k-point for the optics, 78 empty bands): 47 s on 16 vCPUs (Intel Xeon).", "Together these used 59 vCPU-minutes."]}}